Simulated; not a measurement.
{"formula": "CsCdRhF6", "space_group": "Imma", "property": "orbital make-up of the electronic states", "method": {"name": "r²SCAN, with Löwdin's projections of the states", "program": "our DFT code", "known_error": "In our tests on 61 crystals, our DFT code and VASP agreed within 0.05 eV on a centre and 1 point on a share nine times in ten, but another choice of orbitals often changes a share by 10 to 60% of itself, and typically moves a centre by 0.1 eV, or by 0.3 for an early metal's d and 0.7 for a metal's p."}, "notes": ["Our DFT code projects the states on free atoms' orbitals, made orthogonal by Löwdin's method, and our own script averages over energy, so counts and shares are approximate.", "A shell's centre is the mean energy of the middle 80% of its filled states, over all its element's atoms, and its marks are the means around their 10% and 90% points. Its count includes its share of the bonds, so a formally empty shell has one too.", "What a shell has below the lowest energy that is counted, as in the 2s bands of N, O and F, is left out, so its count can be short.", "In our tests against measurement (in arXiv:1505.05245 and arXiv:2007.11150), r²SCAN put the d states of Zn and Cd 1.6 to 3.2 eV too high.", "Energies are from the valence-band top, and states are counted down to −12 eV, or −17 for Cs 5p and Cd 4d. A shell may have gaps between its marks, so its centre is a mean and needn't be a level. Weight in a distant band can pull a mark far out, and the centre too.", "The shares of the highest filled and the lowest empty state are means over any states that are degenerate with them. Those within 0.3 eV can differ, since a flatter band nearby can outweigh that state.", "The rest of the states lies in shells that aren't named, such as most elements' outer s, or in no orbital, as between the atoms. Most metals' empty p shells aren't projected on, so their neighbours' counts and shares take in part of that weight.", "The empty d shell of Cs isn't projected on, so the other atoms' shares take in part of that weight.", "These states are calculated without spin–orbit coupling, which would split Cs 5p.", "The remaining notes are on the crystal's structure and ground state.", "In our tests on compounds of Rh, Ir, Pd, Pt or Au with oxygen or a halogen, the gap in r²SCAN was typically 30 to 50% narrower than HSE06's, which may itself be too wide."], "structure": {"cell": {"a": 7.562, "b": 7.743, "c": 10.823}, "sites": [["Cs", "4e", 0, 0.25, 0.6179], ["Cd", "4a", 0, 0, 0], ["Rh", "4c", 0.25, 0.25, 0.25], ["F", "4e", 0, 0.25, 0.3066], ["F", "4e", 0, 0.25, 0.9075], ["F", "16j", 0.2248, 0.0664, 0.1248]], "relaxed_in": "r²SCAN", "starting_structure": "a calculated one from the Alexandria database"}, "values": {"filled_shells": {"Cs 5p": {"electrons_per_atom": 6.0, "centre_eV": -6.95, "lower_mark_eV": -7.2, "upper_mark_eV": -6.3}, "Cd 4d": {"electrons_per_atom": 9.9, "centre_eV": -6.56, "lower_mark_eV": -7.4, "upper_mark_eV": -3.9}, "Rh 4d": {"electrons_per_atom": 7.0, "centre_eV": -1.93, "lower_mark_eV": -6.3, "upper_mark_eV": -0.1}, "F 2p": {"electrons_per_atom": 5.7, "centre_eV": -4.12, "lower_mark_eV": -6.5, "upper_mark_eV": -2.3}}, "shares_within_0.3_eV_of_the_valence_band_top_percent": {"Rh 4d": 72, "F 2p": 26, "the rest": 2}, "shares_within_0.3_eV_of_the_conduction_band_bottom_percent": {"Rh 4d": 72, "F 2p": 19, "the rest": 8}, "shares_of_the_highest_filled_state_percent": {"Rh 4d": 71, "F 2p": 27, "Cd 4d": 1, "the rest": 2}, "shares_of_the_lowest_empty_state_percent": {"Rh 4d": 73, "F 2p": 18, "the rest": 9}}, "ground_state": {"method": "r²SCAN", "program": "our DFT code", "energy_above_hull_meV_per_atom": 1, "magnetic_order": "none"}, "notes_on_the_results": {"notes": ["The highest energy at which Cs 5p holds most of the states is −6.85 eV, with no empty range between that and the next filled states."]}, "run_times": {"this_property": ["Our DFT code, r²SCAN single point with density of states (18 atoms, 5×5×5 k-mesh, 10×10×10 k-mesh for the density of states): 74 s on 16 vCPUs (Intel Xeon)."]}}